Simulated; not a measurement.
{"formula": "GaN", "crystal": "GaN", "space_group": "P6_3mc", "property": "how much a point defect lowers the lattice thermal conductivity", "of": {"defect": "Hg on Ga's site", "site": "2b (0.3333, 0.6667, 0)", "charge": -1, "unpaired_electrons": 0, "guest's_distance_from_that_site_in_r²SCAN_Å": 0.05, "masses_amu": {"Hg": 200.6, "Ga": 69.7}, "1e20_per_cm3_as_percent_of_the_atoms": 0.11}, "series": ["Defects on Ga's site in GaN, at a charge of −1, as scatterers of heat", "Hg on Ga's site in GaN, at each charge, as a scatterer of heat", "Hg on Ga's site in different crystals, at a charge of −1, as a scatterer of heat"], "method": {"programs": "VASP 6.6.1 for the forces, phono3py 4.13 for three-phonon scattering and the Boltzmann equation, FourPhonon 1.3 for four-phonon scattering, and our own scripts for the sum over the three lowest branches, isotope scattering (by Tamura's formula), relaxations, force constants and T-matrix", "steps": ["The defect's spin and starting structure were taken from a separate search of ours in VASP, among several structures. By that search's energies in r²SCAN, set against HSE06's band edges, this is its stable charge for Fermi levels from 0.93 to 3.21 eV above the valence-band top, in a gap of 3.21 eV.", "It was relaxed in r²SCAN in supercells of 72 and 192 sites, and from r²SCAN's structure in HSE06 and in PBEsol in 72, each at that method's own lattice constants, in a uniform background charge. Since one k-point can distort a defect in the small supercell, r²SCAN relaxed it there with 3 symmetric ones, and the force that one alone then leaves was taken out of the other two methods' relaxations. Its distances and stretching constants are given for the large supercell in r²SCAN, and for the small one in the other two.", "In each of those, force constants were calculated for the guest and its first neighbours, and for any far-moved or spin-bearing atoms and their neighbours, by moves of ±0.02 Å, with symmetry used for equivalent atoms. In r²SCAN's small supercell that was done for the nearest 18 atoms, out to about the second neighbours, and every method takes the outer ones' part from there. HSE06 and PBEsol take the change from the small supercell to the large one from r²SCAN. Further out, to about 9 Å, the change in the force constants comes from the defect's strain and the pure crystal's third-order constants.", "Each phonon's rate of scattering is the T-matrix's, which holds to all orders for one defect in an endless crystal (after Mingo and others, 2010). It's averaged over the defect's orientations, multiplied by the concentration, and added to the phonon's other rates. A rate that is given for a frequency is a weighted mean over the phonons within about 12% of it, each scaled to it as the fourth power (or within about 20% and as the square, for the pure crystal's). So near a sharp resonance it can be far from the rate at that very frequency. Mass and bonds interfere, so their separate parts don't add up to the whole. A resonance here is a frequency at which one scattering channel's phase shift rises through an odd multiple of π/2, where that channel scatters as strongly as it can. It may be sharp or very broad, and is counted only if the shift goes on by at least 0.1π before it falls back. The shifts are found with the crystal's spectrum smoothed over about 0.2% of its highest frequency, so a resonance that needs a sharper feature of that spectrum, such as a flat band's edge, isn't counted. In 200 tests on coarser grids of frequencies and wavevectors, 96% gave the same result within 3%. In the others the lowest resonance moved by up to 60%, or was found on only one grid.", "The pure crystal was relaxed in each method, at 0 K and with no thermal expansion. HSE06's was relaxed in r²SCAN with the hybrid's change in the forces and stress added, as found in a supercell of 72 atoms.", "Its harmonic force constants come from moving each atom by ±0.02 Å, in r²SCAN in a supercell of 192 atoms. HSE06's and PBEsol's are those, plus the method's own difference from r²SCAN in 72 atoms. Each supercell has one k-point, away from Γ, and a cutoff of 420 eV. The dipoles' long-range part has VASP's Born charges in PBEsol, and the electronic permittivity in r²SCAN from our DFT code. It's multiplied by 1.05 in HSE06 and 0.91 in PBEsol, as fitted to their distant force constants.", "Its third- and fourth-order constants were fitted to the forces in small, randomly shaken supercells, in r²SCAN and in PBEsol. HSE06 has no fit of its own. It takes r²SCAN's, with the third order multiplied by 0.99, the ratio of the two methods' cubic forces in one shaken supercell.", "The conductivity is the lattice's alone, with three-phonon, four-phonon and natural isotope scattering, and is a mean over directions unless one is named. Relaxation times were summed over a mesh of 10,935 wavevectors, except in the three lowest branches, which our own script summed over 6,000 distinct ones that crowd towards Γ. There the three- and four-phonon rates are interpolated, with the three-phonon ones near Γ calculated on meshes two and four times as fine. For longer waves than were calculated, both are taken to fall as the square of the frequency. What the full solution of the Boltzmann equation adds to the relaxation times' result was taken from a mesh of 2,025 wavevectors, and the tunnelling between branches was added."], "known_error": "This method missed our pass mark against measurements at 300 K. For 11 impurities that give few free carriers, r²SCAN's added thermal resistivity is typically off by a factor of 1.6, either way, where the mark was 1.5. The worst three are off by 2.5 to 3, and the conductivity itself typically by 22%. Of 21 pairs of their samples that differ clearly, 15 are in the right order. A twelfth impurity gave no result. It's much worse for dopants that give free carriers. For five in Si, 3C-SiC and GaN, the measured added resistivity is typically four times r²SCAN's, and can be far more, probably because the carriers' own scattering is left out. So these values aren't those of a crystal with that many free carriers. The change in the force constants is cut off beyond the nearest atoms, in every method alike. Against r²SCAN's own forces for a frozen sound wave, on ten dopants, that put the bonds' part of the scattering off by about 10% in the middle of the acoustic band, and by a typical factor of 1.5 (2.7 at worst) at the lowest frequencies tested, either way. Against published calculations of 12 defects, r²SCAN's added resistivity is within 40% for nine. For three shallow dopants it's about two to four times smaller than theirs, which we haven't explained."}, "results": {"r²SCAN": {"mean_conductivity_at_300_K_without_free_carriers_W_per_m_K": {"pure": 236, "1e17 per cm³": 234, "1e18 per cm³": 222, "1e19 per cm³": 180, "1e20 per cm³": 90.1, "1e21 per cm³": 27.5}, "defects_per_cm3_that_lower_it_by": {"a tenth": 2.2e+18, "half": 5.1e+19}, "with_1e20_defects_per_cm3": {"fall_at_300_K_percent": 62, "added_thermal_resistivity_at_300_K_m_K_per_kW": 6.9, "conductivity_at_300_K_with_part_of_the_scattering_W_per_m_K": {"the change of mass alone": 105, "the change of the bonds alone": 130}, "other_conductivities_W_per_m_K": {"across c, at 300 K": {"pure": 234, "with_defects": 89.0}, "along c, at 300 K": {"pure": 241, "with_defects": 92.5}, "at 200 K": {"pure": 388, "with_defects": 116}, "at 400 K": {"pure": 169, "with_defects": 75.0}, "at 600 K": {"pure": 106, "with_defects": 56.7}, "with boundaries that limit free paths to 20 nm, at 300 K": {"pure": 21.3, "with_defects": 16.7}, "with boundaries that limit free paths to 100 nm, at 300 K": {"pure": 61.5, "with_defects": 36.4}, "with boundaries that limit free paths to 1000 nm, at 300 K": {"pure": 147, "with_defects": 59.9}}, "below_which_half_of_the_heat_is_carried_by_relaxation_times_at_300_K": {"frequency_THz": {"pure": 3.5}, "free_path_nm": {"pure": 350}}, "mean_scattering_rates_of_phonons_at_300_K_per_ns": {"1 THz": {"by_the_defects": 0.4, "by_their_mass_alone": 0.19, "by_their_bonds_alone": 0.059, "in_the_pure_crystal": 1.3}, "1.5 THz": {"by_the_defects": 6.3, "by_their_mass_alone": 1.2, "by_their_bonds_alone": 0.34, "in_the_pure_crystal": 2.2}, "2 THz": {"by_the_defects": 320, "by_their_mass_alone": 5.6, "by_their_bonds_alone": 1.5, "in_the_pure_crystal": 3.9}, "3 THz": {"by_the_defects": 39, "by_their_mass_alone": 120, "by_their_bonds_alone": 71, "in_the_pure_crystal": 12}, "4 THz": {"by_the_defects": 34, "by_their_mass_alone": 73, "by_their_bonds_alone": 66, "in_the_pure_crystal": 30}, "6 THz": {"by_the_defects": 54, "by_their_mass_alone": 33, "by_their_bonds_alone": 47, "in_the_pure_crystal": 27}}}, "lowest_resonance": {"frequency_THz": 2.0}, "the_guest's_neighbours": [{"to": "4 N", "distance_Å": 2.23, "stretching_constant_eV_per_Å2": 5.8}], "Ga's_neighbours_in_the_pure_crystal": [{"to": "4 N", "distance_Å": 1.95, "stretching_constant_eV_per_Å2": 8.2}], "principal_stiffnesses_against_moving_that_atom_alone_eV_per_Å2": {"Hg": [9.5, 9.5, 11.0], "Ga in the pure crystal": [18.7, 19.2, 19.2]}}, "HSE06": {"mean_conductivity_at_300_K_without_free_carriers_W_per_m_K": {"pure": 234, "1e17 per cm³": 233, "1e18 per cm³": 221, "1e19 per cm³": 179, "1e20 per cm³": 91.9, "1e21 per cm³": 29.1}, "defects_per_cm3_that_lower_it_by": {"a tenth": 2.2e+18, "half": 5.4e+19}, "with_1e20_defects_per_cm3": {"fall_at_300_K_percent": 61, "added_thermal_resistivity_at_300_K_m_K_per_kW": 6.6, "conductivity_at_300_K_with_part_of_the_scattering_W_per_m_K": {"the change of mass alone": 106, "the change of the bonds alone": 136}, "other_conductivities_W_per_m_K": {"across c, at 300 K": {"pure": 235, "with_defects": 91.5}, "along c, at 300 K": {"pure": 234, "with_defects": 92.8}, "at 200 K": {"pure": 390, "with_defects": 120}, "at 400 K": {"pure": 167, "with_defects": 75.8}, "at 600 K": {"pure": 104, "with_defects": 56.7}, "with boundaries that limit free paths to 20 nm, at 300 K": {"pure": 21.5, "with_defects": 16.9}, "with boundaries that limit free paths to 100 nm, at 300 K": {"pure": 60.9, "with_defects": 36.3}, "with boundaries that limit free paths to 1000 nm, at 300 K": {"pure": 144, "with_defects": 59.2}}, "below_which_half_of_the_heat_is_carried_by_relaxation_times_at_300_K": {"frequency_THz": {"pure": 3.4}, "free_path_nm": {"pure": 370}}, "mean_scattering_rates_of_phonons_at_300_K_per_ns": {"1 THz": {"by_the_defects": 0.34, "by_their_mass_alone": 0.18, "by_their_bonds_alone": 0.05, "in_the_pure_crystal": 1.2}, "1.5 THz": {"by_the_defects": 4.5, "by_their_mass_alone": 1.1, "by_their_bonds_alone": 0.28, "in_the_pure_crystal": 2.1}, "2 THz": {"by_the_defects": 180, "by_their_mass_alone": 5.3, "by_their_bonds_alone": 1.1, "in_the_pure_crystal": 3.9}, "3 THz": {"by_the_defects": 49, "by_their_mass_alone": 110, "by_their_bonds_alone": 32, "in_the_pure_crystal": 12}, "4 THz": {"by_the_defects": 33, "by_their_mass_alone": 81, "by_their_bonds_alone": 82, "in_the_pure_crystal": 30}, "6 THz": {"by_the_defects": 53, "by_their_mass_alone": 35, "by_their_bonds_alone": 46, "in_the_pure_crystal": 29}}}, "lowest_resonance": {"frequency_THz": 2.2}, "the_guest's_neighbours": [{"to": "4 N", "distance_Å": 2.21, "stretching_constant_eV_per_Å2": 6.5}], "Ga's_neighbours_in_the_pure_crystal": [{"to": "3 N", "distance_Å": 1.94, "stretching_constant_eV_per_Å2": 8.1}, {"to": "1 N", "distance_Å": 1.95, "stretching_constant_eV_per_Å2": 7.6}], "principal_stiffnesses_against_moving_that_atom_alone_eV_per_Å2": {"Hg": [10.3, 10.3, 11.5], "Ga in the pure crystal": [18.4, 19.4, 19.4]}}, "PBEsol": {"mean_conductivity_at_300_K_without_free_carriers_W_per_m_K": {"pure": 221, "1e17 per cm³": 219, "1e18 per cm³": 208, "1e19 per cm³": 170, "1e20 per cm³": 87.1, "1e21 per cm³": 27.2}, "defects_per_cm3_that_lower_it_by": {"a tenth": 2.3e+18, "half": 5.5e+19}, "with_1e20_defects_per_cm3": {"fall_at_300_K_percent": 61, "added_thermal_resistivity_at_300_K_m_K_per_kW": 7.0, "conductivity_at_300_K_with_part_of_the_scattering_W_per_m_K": {"the change of mass alone": 101, "the change of the bonds alone": 127}, "other_conductivities_W_per_m_K": {"across c, at 300 K": {"pure": 220, "with_defects": 86.2}, "along c, at 300 K": {"pure": 223, "with_defects": 89.0}, "at 200 K": {"pure": 367, "with_defects": 113}, "at 400 K": {"pure": 157, "with_defects": 72.0}, "at 600 K": {"pure": 97.0, "with_defects": 53.6}, "with boundaries that limit free paths to 20 nm, at 300 K": {"pure": 20.6, "with_defects": 16.2}, "with boundaries that limit free paths to 100 nm, at 300 K": {"pure": 58.6, "with_defects": 35.1}, "with boundaries that limit free paths to 1000 nm, at 300 K": {"pure": 138, "with_defects": 57.5}}, "below_which_half_of_the_heat_is_carried_by_relaxation_times_at_300_K": {"frequency_THz": {"pure": 3.4}, "free_path_nm": {"pure": 350}}, "mean_scattering_rates_of_phonons_at_300_K_per_ns": {"1 THz": {"by_the_defects": 0.42, "by_their_mass_alone": 0.2, "by_their_bonds_alone": 0.06, "in_the_pure_crystal": 1.3}, "1.5 THz": {"by_the_defects": 6.8, "by_their_mass_alone": 1.3, "by_their_bonds_alone": 0.34, "in_the_pure_crystal": 2.4}, "2 THz": {"by_the_defects": 320, "by_their_mass_alone": 6.4, "by_their_bonds_alone": 1.5, "in_the_pure_crystal": 4.1}, "3 THz": {"by_the_defects": 37, "by_their_mass_alone": 140, "by_their_bonds_alone": 71, "in_the_pure_crystal": 13}, "4 THz": {"by_the_defects": 36, "by_their_mass_alone": 58, "by_their_bonds_alone": 60, "in_the_pure_crystal": 33}, "6 THz": {"by_the_defects": 54, "by_their_mass_alone": 32, "by_their_bonds_alone": 46, "in_the_pure_crystal": 29}}}, "lowest_resonance": {"frequency_THz": 2.0}, "the_guest's_neighbours": [{"to": "4 N", "distance_Å": 2.21, "stretching_constant_eV_per_Å2": 6.2}], "Ga's_neighbours_in_the_pure_crystal": [{"to": "4 N", "distance_Å": 1.95, "stretching_constant_eV_per_Å2": 7.9}], "principal_stiffnesses_against_moving_that_atom_alone_eV_per_Å2": {"Hg": [9.5, 9.5, 11.0], "Ga in the pure crystal": [17.7, 18.4, 18.4]}}}, "agreement": "At 300 K, 1e20 of these defects per cm³ lower the mean conductivity by 62% in r²SCAN, 61% in HSE06 and 61% in PBEsol. So the methods agree closely on the added resistivity, whose largest value is 1.05 times the smallest. Beside that of the Ga that it replaces, the guest's mean stiffness is 48% lower in r²SCAN, 44% lower in HSE06 and 45% lower in PBEsol. In every method the change of mass alone scatters more than that of the bonds. The lowest resonance is at 2.0 THz in r²SCAN, 2.2 THz in HSE06 and 2.0 THz in PBEsol.", "structure": {"host": {"cell_in_Å": {"r²SCAN": {"a": 3.189, "c": 5.193}, "HSE06": {"a": 3.184, "c": 5.18}, "PBEsol": {"a": 3.181, "c": 5.182}}, "sites_in_r²SCAN": [["Ga", "2b", 0.3333, 0.6667, 0.0], ["N", "2b", 0.3333, 0.6667, 0.3768]], "starting_structure": "a calculated one from the Materials Project"}, "the_guest's_place_in_r²SCAN_as_fractions_of_the_cell": [0.334, 0.667, 0.009], "nearby_atoms_in_r²SCAN_in_Å_from_the_guest_with_x_along_a_and_y_in_the_plane_of_a_and_b": [["Hg", 0.0, 0.0, 0.0], ["N", 0.0, 0.0, 2.22], ["N", 1.81, -1.05, -0.79], ["N", 0.0, 2.09, -0.79], ["N", -1.81, -1.05, -0.79], ["Ga", 1.61, -0.93, 2.59], ["Ga", 0.0, 1.86, 2.59], ["Ga", -1.61, -0.93, 2.59], ["Ga", -1.6, 2.79, -0.05], ["Ga", 1.61, -2.78, -0.05], ["Ga", 3.21, -0.01, -0.05], ["Ga", 1.6, 2.79, -0.05], ["Ga", -3.21, -0.01, -0.05], ["Ga", -1.61, -2.78, -0.05], ["Ga", 1.61, -0.93, -2.67], ["Ga", 0.0, 1.86, -2.67], ["Ga", -1.62, -0.93, -2.67], ["N", 0.0, 0.0, -3.29]]}, "notes": {"on all the methods": ["These values are for this defect alone, spread at random, with no clusters or precipitates. The higher concentrations may be far more than the crystal can dissolve.", "A charged defect comes with free carriers or with other defects that balance its charge, and their own scattering is left out, as is any heat that carriers conduct. For a shallow dopant, the free carriers can scatter more than the dopant does.", "The charge's pull on the ions is included only within the supercell. In 16 tests in r²SCAN, carrying it on to 11 Å by Coulomb's law typically raised the added resistivity by about 10% (from −4 to +21%), so it's probably a little low here, unless other charges screen that pull. The rates at the lowest frequencies typically rose by half, and at most nearly threefold, while some others fell. In 56 more tests it moved the lowest resonance by over 10% in about a tenth, and at most by a factor of two.", "Spin–orbit coupling is left out.", "In r²SCAN, the added resistivity at 1e20 per cm³ changes by 1.6% without the finest mesh of wavevectors, by relaxation times, and by 0.18% if the second neighbours' own force constants come from the strain alone.", "In the small supercell, one k-point leaves a force of up to 0.11 eV/Å in r²SCAN on the structure that was relaxed with several. So the defect feels its periodic images strongly there, and the other methods' differences from r²SCAN are less sure.", "The pure crystal's own force constants and scattering rates were calculated once beforehand, in 599 core-hours, which the runs below leave out.", "VASP prints its BRMIX warning once in a charged cell's first, rough run, since that starts from neutral atoms' density. That one is harmless."], "on r²SCAN": ["Left free, it lost some of the symmetry of r²SCAN's structure in the small supercell, but gained under 1 meV by that. The single k-point lacks that symmetry too and is the likely cause, so it was relaxed again with the symmetry held, and that is the structure used."]}, "run_times": ["r²SCAN relaxation in VASP, 3 runs (72 to 192 atoms): 825 to 2,444 s each on 32 vCPUs (AMD EPYC).", "r²SCAN relaxation in VASP (72 atoms): 173 s on 16 vCPUs (AMD EPYC).", "r²SCAN force constants in VASP, 2 runs (72 atoms): 1,835 to 2,880 s each on 16 vCPUs (AMD EPYC, Intel Xeon).", "the change in the force constants, and the supercell's stability, 4 runs: 2 to 3 s each on 4 vCPUs (AMD EPYC, Intel Xeon).", "r²SCAN force constants in VASP, 3 runs (192 atoms): 2,781 to 3,079 s each on 32 vCPUs (AMD EPYC, Intel Xeon).", "the T-matrix, and the Boltzmann equation in phono3py, 3 runs: 181 to 256 s each on 16 vCPUs (AMD EPYC, Intel Xeon).", "the scattering's phase shifts, for any resonances, 3 runs: 88 to 89 s each on 16 vCPUs (AMD EPYC).", "HSE06 relaxation in VASP (72 atoms): 790 s on 32 vCPUs (AMD EPYC).", "HSE06 force constants in VASP, 3 runs (72 atoms): 1,466 to 1,677 s each on 32 vCPUs (AMD EPYC, Intel Xeon).", "PBEsol relaxation in VASP (72 atoms): 151 s on 16 vCPUs (AMD EPYC).", "PBEsol force constants in VASP (72 atoms): 873 s on 16 vCPUs (Intel Xeon)."]}